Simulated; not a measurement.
{"material": "amorphous SiO₂/largely crystalline HfO₂ with an oxide layer of 75% Y and 25% Li", "family": "dipole layers between amorphous silica and largely crystalline hafnia", "design": {"dopant": "Li", "codopant": "Y", "share": 75}, "added_cations_1e14_per_cm2": {"Li": 1.81, "Y": 5.44}, "method": "Learned potentials made this structure. NEP89 quenched the two films, and PET-MAD relaxed them, and then, with every mass set to 25 u, melted the middle of the stack at 5000 K, held it at 3200 K for 4.5 ps, cooled it to 1400 K in 9 ps and then to 100 K, and relaxed it. r²SCAN at 500 eV (PAW, Γ point, dipole correction) then relaxed it for up to 12 steps, towards 0.12 eV/Å. Atoms tagged 0 stayed where the potentials put them, and those tagged 2 moved as one body. The undoped stacks' and crystalline oxides' values were calculated beforehand in the DFT code, with the same PAW files. A threshold shift is the vacuum step of a blank, which is the same stack with a layer of HfO₂, less this stack's.", "check_against_measurements": "This method missed its check: for six elements, differences between mean shifts were 0.32 V off, where 0.25 was allowed and predicting no change gives 0.44. That supports a large change's direction, and not its size. The other quantities are unchecked. No measured shift was compared for Li. Measured with Y alone, in other stacks: −0.14 V for 0.1 nm of its oxide, and −0.22 V for 0.7 nm (Zheng et al., IEEE Transactions on Electron Devices, 2022).", "limits": "There is no silicon channel, gate metal or fixed charge, and the layer was put at the interface by hand. The potentials have no explicit long-range electrostatics. PET-MAD's energies favour large dipoles more than r²SCAN's do, so it probably exaggerates differences between layers. The slab's free faces can set its gap. The melt's height is fixed by an assumed volume for each oxide, which the added thickness mostly repeats.", "note": "This is one small glass. Its step scatters from glass to glass by 0.6 to 1.2 V, depending on the layer, so only the mean of many is a prediction. A state's shares are as the DFT code divides it among the atoms, and another division would give other shares.", "zero_of_the_shifts": "The blank only adds HfO₂ to HfO₂, which should shift nothing, yet its vacuum step lies 0.26 ± 0.05 V from that of the stack with no layer, for an unknown cause. So the zero of these shifts is unsure by about that much, and those from the blank were mostly more negative than the measured ones.", "threshold_shift_of_all_cells_V": {"mean": -0.529, "standard_error": 0.073, "cells": 128, "mean_from_the_stack_with_no_layer": -0.265}, "r2SCAN": {"vacuum_step_hafnia_less_silica_eV": -1.684, "slab_gap_eV": 3.722, "highest_filled_state_shares": {"O": 0.95, "Si": 0.03, "Hf": 0.01, "Y": 0.01, "Li": 0.0}, "lowest_empty_state_shares": {"O": 0.39, "Si": 0.0, "Hf": 0.6, "Y": 0.0, "Li": 0.0}, "threshold_shift_V": 0.024, "largest_force_left_eV_per_angstrom": 0.304, "dopants": {"Li": {"effective_coordination_number": 2.97, "oxygen_bond_angstrom": 1.975, "share_of_its_oxygens_on_Si": 0.83, "share_of_its_oxygens_on_Hf": 0.5}, "Y": {"effective_coordination_number": 5.02, "oxygen_bond_angstrom": 2.228, "share_of_its_oxygens_on_Si": 0.52, "share_of_its_oxygens_on_Hf": 0.7}}, "Si_O_Si_bridges": 39, "oxygens_on_one_Si": 18, "O_O_bonds": 0}, "structure_from_the_learned_potentials": {"cell_angstrom": [10.5, 10.5, 29.0], "elements": "O O O O O O Si O O O O Si O Si O O O O O O Si Si O O O Si O O Si Si O O Si O O O Si Si O O O Si O Si O Si O O O O O Si Si Si O O Si Si O Si O Si O Si O O O Si O O O Si O Hf Hf O O Hf O Hf Hf O O Hf O O Hf O O O O O Hf Hf Hf O O O O O O Hf O Hf O O O Hf O Hf O Hf Hf Hf O O Hf O O O O O O Hf O O O O O O O O Hf O O O Hf Hf O O Hf Hf O O Y Y O O Y O O O O O O Y Li O Li Y O Y", "tags": "011100101001001010101011100101000010110010110100011001110010010011011101122211221122222221111111222122221222111221111121211112221121122121222111111111111111111111", "positions_angstrom": [[5.513, 0.102, 5.787], [9.491, 0.624, 9.971], [1.136, 3.255, 13.923], [7.255, 5.129, 11.461], [1.048, 9.253, 6.55], [4.401, 6.578, 8.675], [4.389, 3.61, 9.954], [0.268, 1.223, 5.746], [8.534, 7.343, 12.265], [9.171, 1.807, 7.732], [7.974, 6.078, 5.617], [1.442, 0.781, 12.043], [6.774, 4.021, 6.596], [9.333, 6.546, 8.359], [8.511, 9.879, 12.118], [2.059, 8.61, 8.864], [9.637, 4.946, 12.213], [5.366, 3.629, 8.677], [9.214, 6.442, 9.959], [2.837, 3.448, 9.237], [4.929, 7.791, 9.606], [8.251, 4.642, 6.396], [4.654, 4.909, 10.964], [5.594, 6.399, 13.158], [1.572, 7.424, 11.286], [6.03, 10.327, 8.801], [4.247, 4.987, 6.633], [6.328, 0.143, 10.36], [10.263, 1.562, 8.884], [2.219, 8.598, 10.486], [8.074, 7.434, 7.804], [4.642, 2.486, 6.378], [9.298, 1.867, 6.112], [9.106, 3.44, 5.674], [10.326, 1.231, 12.333], [2.879, 0.58, 6.286], [6.131, 1.36, 11.485], [2.566, 3.795, 14.46], [4.71, 0.629, 8.26], [7.489, 8.835, 5.691], [1.886, 0.52, 13.582], [4.408, 0.924, 6.67], [1.658, 10.013, 11.096], [0.247, 7.2, 15.468], [7.22, 0.104, 7.747], [5.8, 5.851, 11.639], [5.75, 8.758, 8.564], [9.016, 5.047, 7.785], [2.831, 7.26, 6.73], [2.12, 2.026, 11.309], [3.876, 8.594, 10.533], [1.318, 0.357, 6.666], [1.547, 7.996, 7.456], [1.653, 3.299, 10.369], [10.462, 5.639, 15.352], [1.672, 4.617, 11.176], [7.268, 7.373, 6.371], [4.265, 6.544, 7.053], [5.707, 0.825, 12.936], [5.257, 3.793, 7.065], [1.049, 0.831, 8.203], [6.373, 6.926, 14.556], [5.643, 7.14, 6.411], [7.098, 10.354, 6.135], [5.046, 2.39, 10.87], [5.992, 7.208, 10.7], [0.276, 7.023, 7.739], [8.974, 0.761, 11.489], [3.922, 7.534, 18.072], [0.256, 2.899, 9.629], [8.124, 0.929, 5.474], [8.7, 5.971, 11.448], [9.313, 6.774, 18.765], [0.284, 1.795, 23.096], [0.285, 7.05, 23.094], [5.537, 2.948, 23.517], [5.338, 10.231, 15.744], [0.084, 1.644, 14.633], [9.038, 8.2, 23.519], [9.035, 9.635, 21.99], [0.112, 0.573, 19.398], [0.963, 1.711, 16.395], [2.029, 8.197, 23.52], [7.284, 7.051, 23.099], [7.284, 0.546, 21.509], [3.784, 0.546, 21.507], [2.034, 4.384, 21.997], [5.535, 8.199, 23.526], [9.035, 5.757, 23.468], [5.528, 4.937, 19.838], [5.469, 9.949, 19.657], [0.383, 7.805, 13.939], [5.404, 8.931, 17.381], [2.088, 8.652, 18.213], [7.306, 0.702, 19.398], [8.911, 9.768, 19.897], [7.288, 3.272, 21.703], [3.784, 5.797, 21.512], [0.288, 5.788, 21.514], [9.02, 1.647, 18.934], [0.286, 3.263, 21.705], [3.784, 7.048, 23.098], [5.532, 0.508, 23.464], [2.033, 9.633, 21.989], [1.759, 1.712, 19.246], [0.284, 8.512, 21.696], [2.037, 5.755, 23.469], [5.536, 4.388, 21.993], [9.4, 8.011, 15.891], [3.8, 0.814, 19.308], [6.782, 7.624, 18.344], [5.534, 9.636, 21.995], [9.038, 4.386, 21.996], [7.441, 5.922, 19.338], [1.745, 6.961, 19.246], [0.215, 4.241, 17.821], [5.562, 3.464, 17.973], [7.224, 10.223, 17.553], [2.032, 2.945, 23.525], [3.787, 2.784, 14.233], [3.785, 3.271, 21.708], [8.89, 2.669, 14.852], [2.156, 4.517, 19.783], [3.641, 5.898, 19.388], [5.777, 2.026, 19.407], [9.033, 0.505, 23.463], [3.785, 8.519, 21.71], [0.284, 0.538, 21.511], [7.268, 4.7, 17.839], [2.145, 9.793, 19.901], [7.283, 5.798, 21.515], [4.15, 4.966, 17.707], [9.005, 8.707, 13.782], [9.035, 2.947, 23.522], [5.533, 5.757, 23.467], [3.598, 10.012, 17.745], [7.285, 1.802, 23.092], [0.225, 5.473, 19.368], [7.284, 8.519, 21.708], [2.033, 0.503, 23.461], [3.783, 1.798, 23.093], [1.808, 3.003, 17.627], [0.327, 9.658, 17.97], [2.489, 4.09, 16.071], [3.395, 6.172, 16.022], [4.024, 0.743, 14.296], [6.489, 2.588, 16.485], [7.321, 5.73, 15.032], [8.81, 8.635, 17.877], [7.138, 8.353, 14.325], [5.233, 7.355, 15.703], [7.744, 1.881, 11.641], [1.598, 7.548, 16.372], [8.983, 4.62, 19.989], [2.835, 5.356, 13.998], [7.255, 0.875, 15.532], [7.381, 8.562, 11.332], [9.253, 0.02, 14.734], [8.419, 3.605, 12.629], [8.697, 4.486, 16.096], [3.789, 2.317, 17.895], [1.073, 5.885, 12.691]]}, "structure_after_r2SCAN": {"cell_angstrom": [10.5, 10.5, 29.0], "elements": "O O O O O O Si O O O O Si O Si O O O O O O Si Si O O O Si O O Si Si O O Si O O O Si Si O O O Si O Si O Si O O O O O Si Si Si O O Si Si O Si O Si O Si O O O Si O O O Si O Hf Hf O O Hf O Hf Hf O O Hf O O Hf O O O O O Hf Hf Hf O O O O O O Hf O Hf O O O Hf O Hf O Hf Hf Hf O O Hf O O O O O O Hf O O O O O O O O Hf O O O Hf Hf O O Hf Hf O O Y Y O O Y O O O O O O Y Li O Li Y O Y", "tags": "011100101001001010101011100101000010110010110100011001110010010011011101122211221122222221111111222122221222111221111121211112221121122121222111111111111111111111", "positions_angstrom": [[5.513, 0.102, 5.787], [9.473, 0.56, 9.885], [0.967, 3.064, 13.846], [7.18, 4.974, 11.309], [1.048, 9.253, 6.55], [4.401, 6.578, 8.675], [4.39, 3.596, 9.958], [0.268, 1.223, 5.746], [8.508, 7.034, 12.273], [9.171, 1.807, 7.732], [7.974, 6.078, 5.617], [1.422, 0.469, 11.98], [6.774, 4.021, 6.596], [9.333, 6.546, 8.359], [8.534, 9.636, 11.874], [2.059, 8.61, 8.864], [9.631, 4.626, 11.906], [5.366, 3.629, 8.677], [9.151, 6.473, 9.953], [2.837, 3.448, 9.237], [4.953, 7.772, 9.605], [8.251, 4.642, 6.396], [4.596, 4.925, 10.915], [5.609, 6.316, 13.076], [1.663, 6.96, 10.906], [6.03, 10.327, 8.801], [4.247, 4.987, 6.633], [6.288, 0.134, 10.359], [10.263, 1.562, 8.884], [2.222, 8.343, 10.45], [8.074, 7.434, 7.804], [4.642, 2.486, 6.378], [9.298, 1.867, 6.112], [9.106, 3.44, 5.674], [10.33, 1.005, 12.25], [2.879, 0.58, 6.286], [6.118, 1.313, 11.512], [2.419, 3.673, 14.211], [4.71, 0.629, 8.26], [7.489, 8.835, 5.691], [1.9, 0.412, 13.53], [4.408, 0.924, 6.67], [1.494, 9.532, 11.296], [0.357, 7.059, 15.092], [7.22, 0.104, 7.747], [5.797, 5.795, 11.552], [5.75, 8.758, 8.564], [9.016, 5.047, 7.785], [2.831, 7.26, 6.73], [2.1, 1.493, 10.96], [3.867, 8.482, 10.572], [1.318, 0.357, 6.666], [1.547, 7.996, 7.456], [1.746, 2.999, 10.385], [10.558, 5.508, 14.891], [1.945, 3.999, 11.554], [7.268, 7.373, 6.371], [4.265, 6.544, 7.053], [5.72, 0.768, 12.98], [5.257, 3.793, 7.065], [1.049, 0.831, 8.203], [6.451, 6.848, 14.418], [5.643, 7.14, 6.411], [7.098, 10.354, 6.135], [5.078, 2.4, 10.906], [6.056, 7.162, 10.639], [0.276, 7.023, 7.739], [8.963, 0.594, 11.401], [3.838, 7.252, 17.824], [0.283, 2.868, 9.669], [8.124, 0.929, 5.474], [8.639, 5.723, 11.343], [9.168, 6.325, 18.114], [0.156, 1.492, 22.711], [0.156, 6.747, 22.709], [5.408, 2.645, 23.133], [5.209, 9.87, 15.52], [0.003, 1.446, 14.529], [8.91, 7.896, 23.134], [8.907, 9.332, 21.605], [0.028, 0.298, 19.001], [0.811, 1.461, 16.323], [1.901, 7.894, 23.135], [7.156, 6.748, 22.714], [7.155, 0.242, 21.125], [3.655, 0.242, 21.122], [1.906, 4.081, 21.612], [5.406, 7.896, 23.142], [8.906, 5.454, 23.083], [5.412, 4.624, 19.489], [5.35, 9.633, 19.291], [0.486, 7.73, 13.6], [5.324, 8.673, 17.167], [1.991, 8.366, 17.872], [7.224, 0.406, 19.028], [8.822, 9.465, 19.514], [7.159, 2.969, 21.318], [3.656, 5.494, 21.127], [0.159, 5.485, 21.13], [8.914, 1.376, 18.62], [0.158, 2.959, 21.32], [3.655, 6.744, 22.714], [5.403, 0.204, 23.079], [1.905, 9.329, 21.604], [1.675, 1.459, 19.003], [0.156, 8.209, 21.311], [1.909, 5.452, 23.084], [5.408, 4.085, 21.608], [9.507, 7.812, 15.574], [3.657, 0.532, 18.95], [6.702, 7.302, 18.086], [5.406, 9.333, 21.61], [8.91, 4.083, 21.611], [7.283, 5.52, 18.91], [1.618, 6.664, 18.883], [0.067, 4.021, 17.432], [5.436, 3.078, 17.465], [7.153, 9.919, 17.22], [1.904, 2.641, 23.14], [3.682, 2.758, 13.914], [3.656, 2.967, 21.323], [8.838, 2.534, 14.666], [2.032, 4.196, 19.327], [3.558, 5.588, 19.016], [5.674, 1.704, 18.953], [8.905, 0.202, 23.078], [3.657, 8.216, 21.325], [0.155, 0.235, 21.126], [7.153, 4.246, 17.418], [2.011, 9.514, 19.545], [7.155, 5.495, 21.13], [4.136, 4.688, 17.35], [9.044, 8.52, 13.568], [8.906, 2.644, 23.138], [5.404, 5.454, 23.082], [3.458, 9.74, 17.415], [7.156, 1.498, 22.707], [0.089, 5.232, 18.982], [7.155, 8.216, 21.323], [1.905, 0.2, 23.076], [3.655, 1.494, 22.708], [1.722, 2.83, 17.423], [0.226, 9.346, 17.624], [2.378, 3.904, 15.841], [3.45, 5.96, 15.702], [3.96, 0.769, 14.387], [5.986, 2.1, 15.894], [7.468, 5.699, 14.848], [8.707, 8.324, 17.521], [7.166, 8.322, 14.248], [5.294, 7.135, 15.562], [7.77, 1.719, 11.677], [1.686, 7.364, 16.006], [8.865, 4.345, 19.613], [2.7, 5.246, 13.798], [7.087, 0.455, 15.06], [7.731, 8.228, 10.905], [9.193, -0.16, 14.49], [8.591, 3.288, 12.748], [8.862, 4.409, 15.85], [3.629, 1.998, 17.508], [1.0, 5.666, 12.439]]}, "run_times": ["melt and quench of 2 cells with the learned potential PET-MAD, 64 runs (162 atoms): 1,920 to 5,790 s each on 4 vCPUs (AMD EPYC, Intel Xeon).", "r²SCAN relaxation, 128 runs (162 atoms): 92 to 1,271 s each on 16 vCPUs (AMD EPYC, Intel Xeon).", "HSE06 single point, 4 runs (162 atoms): 438 to 804 s each on 16 vCPUs (AMD EPYC, Intel Xeon)."]}